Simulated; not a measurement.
{"material": "amorphous C₅₃B₄₇ at 2.710 g/cm³", "nominal_atomic_percent": {"B": 47.0, "C": 53.0}, "how_its_cells_were_made": "Learned potentials (NEPs) cooled 6 melts of about 100 atoms (starting temperature 3700 to 3900 K) at 8.1 to 34 K/ps, at the stated density. Of several coolings of each, the amorphous one of lowest energy was annealed by the learned potential PET-MAD. The amorphous ones were 6 from NEP89. VASP, in r²SCAN+rVV10 without spin, then relaxed each glass's atoms at 0 K. Springs hindered gas molecules from forming while it was hot. The density is an input. So fast a quench leaves far more dangling bonds than a real film has, and the composition may really crystallise or unmix.", "cells": 6, "density": {"method": "It's an input.", "g_per_cm3": 2.71}, "pressure": {"method": "The static pressure at that density, in r²SCAN+rVV10 by our DFT code.", "known_error": "It was within 1.5 GPa of VASP's in 19 films. It depends on the quench, and isn't a prediction of a deposited film's stress.", "gpa": 8.6}, "thermal_conductivity": {"method": "Calculated by the harmonic theory of Allen and Feldman, in r²SCAN+rVV10 without spin, by our plane-wave PAW DFT code. That relaxed each cell's atoms again at its volume, to 0.003 eV/Å, and found its force constants by perturbation theory, at 500 eV and the k-point (¼, ¼, ¼). They were interpolated to 4×4×4 wavevectors, with the long-ranged forces of the Born charges. Those forces are left out in cells 1, 3, 4 and 6, where the filled and empty levels at that k-point, which may be a defect's, lie within 0.5 eV, and the levels there are smeared by 0.05 eV. A mode's diffusivity sums its couplings to the others by the heat flux, and we gave that sum's delta function a Gaussian's standard deviation of 2.4 to 2.5 meV, which is four spacings of the lower half of the modes. The modes have Bose–Einstein statistics, and the structure is frozen at every temperature. Anharmonicity, the long free paths of sound waves, any electrons' heat and a film's interfaces are left out.", "known_error": "It failed its check, and can read far too low. For 17 films of silicon nitride, silicon and carbon at room temperature, it gave a median 0.7 of the measured value, and 0.4 to 1.0 for eight in ten. It told them apart no better than one constant does. Hydrogenated silicon came out at a third of the measured value, and a bulk diamond-like carbon at under a tenth. Three carbon films read 0.8 to 1.5 at room temperature, and 0.4 to 0.9 at 100 K.", "numerical_tests": "In tests on ten networks' cells, more k-points moved the value at 300 K by 1% or less, and the Born charges' forces by up to 3%. Twice the atoms raised silicon's by 11%. VASP's force constants, with our own sum, agreed within about 1% in one cell.", "cautions": ["Some of these results are doubtful; see the notes after them."], "at_300_k_w_per_m_k": 1.95, "its_standard_error_over_the_cells": 0.02, "by_cell_at_300_k_w_per_m_k": {"1": 2.02, "2": 1.89, "3": 1.93, "4": 1.91, "5": 1.99, "6": 1.94}, "thermal_diffusivity_at_300_k_mm2_per_s": 0.789, "by_temperature_w_per_m_k": {"100 K": 0.474, "150 K": 0.895, "200 K": 1.31, "250 K": 1.66, "300 K": 1.95, "400 K": 2.36, "500 K": 2.62, "600 K": 2.78}, "notes_on_the_results": {"cautions": ["In cells 1, 3 and 6, halving or doubling the Gaussian changes the value at 300 K by 10 to 14%.", "In every cell, halving or doubling the Gaussian changes the value at 100 K by 29 to 42%."]}}, "minimum_thermal_conductivity": {"method": "Cahill and Pohl's formula, for comparison, with the speeds of sound from Voigt's averages of VASP's r²SCAN+rVV10 elastic constants. For those a learned potential proposed how the ions follow a strain.", "known_error": "For 17 films, the value at 300 K was a median 0.75 of the measured one, and 0.55 to 1.5 for eight in ten. It told them apart no better than one constant does.", "longitudinal_and_transverse_speeds_km_per_s": [13.6, 8.08], "at_300_k_w_per_m_k": 1.9, "at_high_temperature_w_per_m_k": 4.5}, "thermodynamics": {"method": "Our harmonic sums over the same r²SCAN+rVV10 modes of our DFT code, at constant volume.", "known_error": "They weren't checked against measurements. They leave out anharmonicity, expansion, the glass transition and the configurational entropy.", "heat_capacity_j_per_g_k": {"100 K": 0.12, "150 K": 0.296, "200 K": 0.504, "250 K": 0.714, "300 K": 0.91, "400 K": 1.23, "500 K": 1.47, "600 K": 1.63}, "vibrational_entropy_at_300_k_j_per_k_and_mole_of_atoms": 5.94, "zero_point_energy_mev_per_atom": 142.0}, "vibrations": {"method": "Our sums over the same harmonic r²SCAN+rVV10 modes and Allen–Feldman diffusivities of our DFT code, with the cells pooled. A participation ratio is 1 where all atoms share a mode's energy equally.", "known_error": "They weren't checked against measurements. In four cells of various glasses, VASP's wavenumbers agreed within about 5 cm⁻¹ (root mean square). So small a cell describes the lowest band poorly, and overstates a localised mode's participation ratio.", "columns": ["per cent of the modes", "their mean diffusivity in mm²/s", "per cent of the conductivity at 300 K", "their mean participation ratio at Γ", "per cent of the infrared intensity at Γ, by the Born charges of cells 2 and 5"], "by_wavenumber_per_cm": {"0 to 100": [0.1, 6.243, 2.5, 0.1, 0.3], "100 to 200": [1.9, 2.422, 13.3, 0.3, 0.4], "200 to 300": [5.0, 1.144, 15.4, 0.44, 2.4], "300 to 400": [7.7, 0.894, 16.6, 0.47, 2.9], "400 to 500": [9.6, 0.8, 15.9, 0.48, 4.1], "500 to 600": [11.0, 0.726, 14.0, 0.5, 4.4], "600 to 700": [11.0, 0.639, 10.1, 0.51, 5.3], "700 to 800": [9.2, 0.536, 5.7, 0.49, 4.9], "800 to 900": [8.7, 0.428, 3.3, 0.43, 5.0], "900 to 1000": [8.7, 0.303, 1.8, 0.39, 12.5], "1000 to 1100": [9.0, 0.199, 0.9, 0.34, 16.4], "1100 to 1200": [8.3, 0.121, 0.4, 0.25, 15.5], "1200 to 1300": [5.7, 0.066, 0.1, 0.16, 15.1], "1300 to 1400": [3.0, 0.027, 0.0, 0.07, 7.5], "1400 to 1500": [0.7, 0.006, 0.0, 0.03, 1.8], "1500 to 1600": [0.3, 0.001, 0.0, 0.02, 0.5], "1600 to 1700": [0.1, 0.001, 0.0, 0.02, 0.9]}}, "run_times": ["r²SCAN+rVV10 relaxation, perturbation theory and Allen–Feldman sums in our DFT code, 4 runs (98 to 102 atoms): 246 to 278 s each on 16 vCPUs (AMD EPYC).", "r²SCAN+rVV10 relaxation, perturbation theory with a field and Allen–Feldman sums in our DFT code, 2 runs (98 to 102 atoms): 311 to 332 s each on 16 vCPUs (AMD EPYC)."]}